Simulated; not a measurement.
{"formula": "Hf2TiC3", "space_group": "P-3m1", "property": "plasma frequency and Fermi velocity", "method": {"name": "r²SCAN", "program": "The DFT code and BoltzTraP2 26.3.1", "known_error": "In our tests on 28 metals, its plasma frequencies missed the measured ones by 13% in the median and were mostly too high, most of all in the magnets Fe and FeSn, at 1.7 and 2.6 times the measured."}, "notes": ["BoltzTraP2 interpolated the bands from 303 irreducible k-points. The sums over the Fermi surface are at 300 K, without spin–orbit coupling. The plasma frequency is Drude's, unscreened. All electrons are taken to have one mean free path λ, which isn't calculated. Correlations that make electrons heavier are left out."], "structure": {"cell": {"a": 3.217, "c": 7.85}, "sites": [["Hf", "2d", "1/3", "2/3", 0.3276], ["Ti", "1a", 0, 0, 0], ["C", "1b", 0, 0, 0.5], ["C", "2d", "1/3", "2/3", 0.8436]], "relaxed_in": "r²SCAN", "starting_structure": "a calculated one from the Open Quantum Materials Database"}, "values": {"plasma_frequency_eV": 3.71, "rms_fermi_velocity_1e5_m_per_s": 7.03, "resistivity_times_mean_free_path_1e-16_ohm_m2": 26.1, "lowest_plasma_frequency_eV": 3.69, "highest_plasma_frequency_eV": 3.75, "resistivity_times_mean_free_path_along_best_axis_1e-16_ohm_m2": 25.3, "resistivity_times_mean_free_path_along_worst_axis_1e-16_ohm_m2": 26.5}, "ground_state": {"method": "r²SCAN", "program": "dft", "energy_above_hull_meV_per_atom": 40, "magnetic_order": "none"}, "notes_on_the_results": {"notes": ["The plasma frequency is 3.69 eV in the ab plane and 3.75 along c, with a root mean square of 3.71.", "The resistivity times λ is 26.5 × 10⁻¹⁶ Ω m² in the ab plane and 25.3 along c, with a harmonic mean of 26.1."]}, "run_times": {"this_property": ["r²SCAN single point with band energies, 3 runs (6 atoms, 576 k-points): from 12 s (bands at 119 k-points) to 13 s (bands at 320 k-points) on 4 vCPUs (AMD EPYC), summing to 37 s.", "BoltzTraP2, band interpolation and Boltzmann transport, 2 runs (6 atoms, 4 bands): 9 s (119 irreducible k-points) and 10 s (303 irreducible k-points) on 4 vCPUs (AMD EPYC).", "Together these used 3.7 vCPU-minutes."]}}